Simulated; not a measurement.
{"formula": "Sr3Ta6Si4O26", "space_group": "P-62m", "property": "point defect", "of": {"defect": "N on O's site", "site": ["O", "3g", 0.713, 0, 0.5]}, "method": {"name": "DD-RSH-CAM supercell at one k-point, with the atoms held where r²SCAN left them after a search in PBEsol, and corrected for its size", "program": "VASP 6.6.1, with our DFT code for the band gap and the permittivities, and pydefect 0.10.1 for the correction", "known_error": "Four deep acceptors' levels were 0.4 to 1.2 eV deeper than measured."}, "notes": ["The remaining notes are on the crystal's structure and ground state.", "In a wide-gap oxide of Ti, V, Nb, Ta, Mo or W, the gap in r²SCAN is typically 0 to 15% below the measured edge of absorption, by our tests."], "caution": "Some of these results are doubtful; see the notes after them.", "structure": {"cell": {"a": 8.932, "c": 7.633}, "sites": [["Sr", "3f", 0.3993, 0, 0], ["Ta", "6i", 0.7616, 0, 0.255], ["Si", "4h", "1/3", "2/3", 0.2891], ["O", "2d", "1/3", "2/3", 0.5], ["O", "3f", 0.7848, 0, 0], ["O", "3g", 0.713, 0, 0.5], ["O", "6i", 0.187, 0, 0.2713], ["O", "12l", 0.1774, 0.6868, 0.2061]], "relaxed_in": "r²SCAN", "starting_structure": "a measured one from the Crystallography Open Database"}, "values": {"host_band_gap_eV": 6.36, "stable_charges": [3, 2, 1, -1], "further_charges_may_be_stable": true, "transition_levels": [{"charges": "+3/+2", "above_valence_band_eV": 2.47, "below_conduction_band_eV": 3.9}, {"charges": "+2/+1", "above_valence_band_eV": 2.73, "below_conduction_band_eV": 3.63}, {"charges": "+1/-1", "above_valence_band_eV": 3.32, "below_conduction_band_eV": 3.04}]}, "ground_state": {"method": "r²SCAN", "program": "our DFT code", "energy_above_hull_meV_per_atom": 5, "magnetic_order": "none"}, "notes_on_the_results": {"notes": ["Charges from +3 to −1 were calculated, in a supercell of 117 atoms whose images lie 11.7 Å apart. There, at one mean-value k-point, away from Γ, VASP relaxed 20 defect structures with PBEsol, and then, with r²SCAN, the best at each charge that the defect held. A relaxation stops, often at its first step in the second functional, once it is predicted to gain under 4 meV more in the first or 8 meV in the second, and that gain is counted. One that runs out of steps may have up to 50 meV left. The size correction (after Kumagai and Oba) uses a static permittivity of 30 to 71 by axis. Of three sites it is on the one that is lowest at a charge of −1, by 0.04 and 0.08 eV in PBEsol. Its other charges were started only there, and on another site its levels may differ. Of the five sites that O has, only three were calculated.", "VASP then ran DD-RSH-CAM on five of the defect's structures and on the perfect cell, with the atoms held. Those are the states that were stable in r²SCAN or might become so, and the hybrid hasn't tested any other charge. The valence-band top is the perfect cell's highest level, moved by r²SCAN's step from its k-point to the true top, and the gap of 6.4 eV is DD-RSH-CAM's by our DFT code. These values leave out spin–orbit coupling, which narrows the ground state's gap by 0.04 eV. DD-RSH-CAM's share of exact exchange falls from 100% at short range to 26% at long range, which is the inverse of the crystal's electronic permittivity, and is half way between at 0.4 Å. Where a band edge is made of d levels whose shell isn't full, DD-RSH-CAM's gap can be far too wide: by 1 to 3 eV in the monoxides from MnO to NiO (Liu et al., 2020, J. Phys.: Condens. Matter 32, 015502). In our tests it is 0.7 eV too wide in TiO₂, whose shell is empty, and in LiCoO₂, whose cobalt has no moment, it is 6.5 eV where HSE06 gives 4.2.", "As the Fermi level rises through the gap, the defect's charge goes from +3 to +2, then +1, then −1. (+3/+2) lies 2.47 eV above the valence-band top and 3.90 eV below the conduction-band bottom. (+2/+1) lies 2.73 eV above the valence-band top and 3.63 eV below the conduction-band bottom. (+1/−1) lies 3.32 eV above the valence-band top and 3.04 eV below the conduction-band bottom. It takes more than one electron at once (negative U), and there the charge 0 lies 0.19 eV higher.", "Counting from the valence-band top, the study from r²SCAN's energies, in HSE06's gap of 4.7 eV, has (+3/+2) at 1.42 eV; (+2/+1) at 1.73 eV; (+1/−1) at 2.05 eV. That puts (+3/+2) 3.29 eV, (+2/+1) 2.97 eV and (+1/−1) 2.66 eV below HSE06's conduction-band bottom.", "At a charge of −1, it has 2 Ta at 1.87 Å, where O had 2 Ta at 1.92 Å. At a charge of +1, with two unpaired electrons and 81% of the atoms' spin on one N, it has 2 Ta at 2.15 Å, where O had 2 Ta at 1.92 Å. At a charge of +2, with one unpaired electron and 71% of the atoms' spin on one N, it has 1 O at 1.38 Å and 1 Ta at 2.10 Å, where O had 2 Ta at 1.92 Å (of which 1 Ta is now 2.31 Å away), and lies 0.6 Å off the site, and one O atom has moved 1.1 Å towards the defect's site. At a charge of +3, it has 2 O at 1.45 to 1.53 Å and 1 Ta at 2.08 Å, where O had 2 Ta at 1.92 Å (of which 1 Ta is now 2.75 Å away), and lies 1.4 Å off the site, and one O atom has moved 0.9 Å towards the defect's site.", "At a charge of +3, DD-RSH-CAM leaves a force of 1.5 eV/Å, net of any in the perfect cell, on an atom, so that state might gain up to some tenths of an eV by relaxing.", "No charge more positive than +3 was calculated, though it may reach one, so a level may be missing. Each charge's spin was chosen at a k-point that splits degenerate levels, and in PBEsol unless another came close there, so a higher one may be the true one. Only the nearest neighbours are listed, so longer bonds may be left out."]}, "run_times": {"this_property": ["Our DFT code, r²SCAN DFPT permittivity and Born charges with their ground state (39 atoms, 3×3×3 k-mesh, further k-points of its own for the field's response): 52 s on 16 vCPUs (AMD EPYC).", "Our DFT code, RPA@r²SCAN dielectric matrix at one q-point with its ground state (39 atoms, 1 k-point, 2,200 empty bands, 100 eV screening cutoff): 75 s on 16 vCPUs (AMD EPYC).", "Our DFT code, DD-RSH-CAM single point (39 atoms, 3×3×3 k-mesh): 2.9 min on 16 vCPUs (AMD EPYC).", "Our DFT code, HSE06 single point (39 atoms, 3×3×3 k-mesh): 2.5 min on 16 vCPUs (AMD EPYC).", "Our DFT code, r²SCAN single point with band energies (39 atoms, 4×4×4 k-mesh, bands at 4 k-points): 16 s on 16 vCPUs (AMD EPYC).", "Our DFT code, r²SCAN DFPT Γ-point phonons, permittivity and Born charges with their ground state (39 atoms, 3×3×3 k-mesh, further k-points of its own for the field's response): 2.7 min on 16 vCPUs (AMD EPYC).", "pydefect, finite-size charge corrections, 26 runs: 3 to 4 s each on 4 vCPUs (AMD EPYC), summing to 80 s.", "Its runs, timed or not, include those on the perfect crystal, and the semilocal search for the defect's structures."]}}